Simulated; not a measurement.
{"formula": "BaSiP2", "space_group": "C2/c", "property": "band gap", "method": {"name": "HSE06, without phonons or spin–orbit coupling, but for the values that name the coupling", "program": "dft", "known_error": "In our tests on 150 semiconductors to which it gave 1 to 4 eV, HSE06 missed the measured gap by 0.3 eV on average, and was up to about 1 eV too narrow in ionic ones."}, "notes": ["Coordinates of k are in the reciprocal axes of the conventional cell."], "values": {"band_gap_eV": 1.43, "gap_type": "indirect, but nearly direct", "valence_top_at": "zone-boundary point k = (0.5, 0.5, 0)", "conduction_bottom_at": "Γ", "least_direct_gap_eV": 1.45, "least_direct_gap_at": "Γ", "band_gap_with_spin_orbit_eV": 1.43}, "structure": {"cell": {"a": 10.402, "b": 10.402, "c": 14.737, "beta": 100.17}, "sites": [["Ba", "8f", 0.0362, 0.1872, 0.3944], ["Ba", "8f", 0.2148, 0.4379, 0.1097], ["Si", "8f", 0.1029, 0.1887, 0.6666], ["Si", "8f", 0.1446, 0.4362, 0.8334], ["P", "4e", 0, 0.4313, 0.25], ["P", "4e", 0, 0.9436, 0.25], ["P", "8f", 0.0442, 0.3128, 0.9275], ["P", "8f", 0.2065, 0.0623, 0.5754], ["P", "8f", 0.2438, 0.1878, 0.2498]], "relaxed_in": "r²SCAN+rVV10", "starting_structure": "a calculated one from the Alexandria database"}, "ground_state": {"method": "r²SCAN+rVV10", "program": "dft", "energy_above_hull_meV_per_atom": 0, "band_gap_eV": 0.99, "magnetic_order": "none"}, "notes_on_the_results": {"notes": ["Spin–orbit coupling doesn't change the gap in r²SCAN on this structure, and so is taken not to change HSE06's.", "The remaining notes are on the crystal's structure and ground state.", "An estimate puts this formula's other structure higher. It rests on a stored DFT result in the DFT code's r²SCAN, shifted by a fit to the scale of the DFT code's r²SCAN+rVV10. Only the shift depends on a structure that a learned potential relaxed."]}, "run_times": {"this_property": ["HSE06 single point with band energies (32 atoms, 18 k-points, bands at 5 k-points): 55 s on 32 vCPUs (AMD EPYC).", "r²SCAN single point (32 atoms, 16 k-points): 15 s on 4 vCPUs (AMD EPYC).", "r²SCAN single point (32 atoms, 48 k-points): 18 s on 16 vCPUs (AMD EPYC).", "r²SCAN single point with band energies, 3 runs (32 atoms, 16 k-points): from 12 s (bands at 15 k-points) to 23 s (bands at 52 k-points) on 16 vCPUs (AMD EPYC), summing to 53 s.", "r²SCAN+SOC single point with band energies (32 atoms, 16 k-points, with a search for the band edges over many further k-points): 45 s on 16 vCPUs (AMD EPYC).", "Together these used 61 vCPU-minutes.", "Of these, the runs added for a study of the band edges with spin–orbit coupling (methods run: r²SCAN, r²SCAN+SOC) used 32 vCPU-minutes.", "A calculation may also rest on runs that weren't added for it."]}}